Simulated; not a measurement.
{"formula": "Ti9ZnAl2", "space_group": "P4/mmm", "property": "a calculation that gave no result", "of": {"calculation": "magnetocrystalline anisotropy", "settings": {"functional": "r2SCAN", "self-consistent": false}}, "method": {"name": "magnetocrystalline anisotropy, for the crystal as relaxed in r²SCAN", "program": "dft"}, "caution": "The crystal's structure or ground state is in some doubt; see the notes after the results.", "structure": {"cell": {"a": 4.046, "c": 12.055}, "sites": [["Ti", "1a", 0, 0, 0], ["Ti", "2e", 0, 0.5, 0.5], ["Ti", "2g", 0, 0, 0.3309], ["Ti", "4i", 0, 0.5, 0.1657], ["Zn", "1c", 0.5, 0.5, 0], ["Al", "2h", 0.5, 0.5, 0.332]], "relaxed_in": "r²SCAN", "starting_structure": "a calculated one from the Alexandria database"}, "ground_state": {"method": "r²SCAN", "program": "dft", "energy_above_hull_meV_per_atom": 22, "magnetic_order": "antiferromagnetic"}, "notes_on_the_results": {"notes": ["The anisotropy is not settled, since the spins' response to spin–orbit coupling could not be solved.", "The remaining notes are on the crystal's structure and ground state.", "DFT often gives a metal weak moments that the real one lacks, so this one's may not be real."]}, "run_times": {"this_calculation": ["r²SCAN single point with force-theorem magnetic anisotropy (24 atoms, 98 k-points, spin-polarised): 79 s on 16 vCPUs (AMD EPYC).", "pymatgen, Ewald sums of magnetic dipoles: 1 s on 4 vCPUs (AMD EPYC).", "r²SCAN single point with force-theorem magnetic anisotropy, stopped by an error (24 atoms, 98 k-points, 784-point k-mesh for the non-self-consistent bands, spin-polarised): 7.8 min on 16 vCPUs (AMD EPYC).", "Together these used 2.4 vCPU-hours."]}}